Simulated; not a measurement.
{"formula": "Cs2Fe(SO4)2·6H2O", "space_group": "P2_1/c", "property": "effective masses", "method": {"name": "r²SCAN+U without spin–orbit coupling or phonons, as the bare bands' conductivity masses, averaged over each edge's carriers at 300 K", "program": "The DFT code and BoltzTraP2 26.3.1"}, "notes": ["A carrier's mass is the harmonic mean over directions.", "The distance to the next band is the least at one k-point, among the states within 0.1 eV of the edge.", "A density-of-states mass is that of one band with both spins which would hold as many carriers.", "The moments are held in their order, which a real crystal may have lost at 300 K. Another order, even of nearly the same energy, can halve or double a heavy mass.", "Values are capped at 50 mₑ. A heavier mass is only rough, and the interpolation's noise can make it far too light.", "These masses can depend strongly on the U, and with the same U two codes differed by a quarter in one of our tests. Real carriers in such a crystal may hop as small polarons, which are left out.", "The remaining notes are on the crystal's structure and ground state.", "In our tests on oxides, the gap in r²SCAN with a U missed measured ones by 0.5 eV on average, and was about as often too wide as too narrow.", "r²SCAN+U can choose the wrong magnetic order, or give one to a crystal that really has none."], "caution": "Some of these results are doubtful; see the notes after them.", "values": {"electron_mass_mₑ": "over 50", "electron_masses_by_direction_mₑ": {"along b": "over 50", "at 12° from [101]": "over 50", "at 10° from [10−1]": "over 50"}, "electron_density_of_states_mass_mₑ": 12, "effective_density_of_conduction_states_at_300_K_per_cm3": 1.1e+21, "conduction_bottom_at": "Γ", "distance_to_the_next_conduction_band_of_its_spin_eV": 0.0, "distance_to_the_conduction_bottom_of_the_other_spin_eV": 0.09, "hole_mass_mₑ": "over 50", "hole_masses_by_direction_mₑ": {"normal to the ab plane": "over 50", "along b": "over 50", "along a": "over 50"}, "hole_density_of_states_mass_mₑ": 21, "effective_density_of_valence_states_at_300_K_per_cm3": 2.5e+21, "valence_top_at": "Γ", "distance_to_the_next_valence_band_of_its_spin_eV": 0.0, "distance_to_the_valence_top_of_the_other_spin_eV": 1.48}, "structure": {"cell": {"a": 6.387, "b": 12.847, "c": 9.329, "beta": 106.61}, "sites": [["Cs", "4e", 0.3546, 0.1443, 0.63], ["Fe", "2a", 0, 0, 0], ["H", "4e", 0.019, 0.6843, 0.6558], ["H", "4e", 0.0779, 0.5979, 0.7795], ["H", "4e", 0.0956, 0.1306, 0.2401], ["H", "4e", 0.3238, 0.1024, 0.2122], ["H", "4e", 0.3113, 0.6418, 0.524], ["H", "4e", 0.3325, 0.5647, 0.4006], ["S", "4e", 0.2581, 0.6453, 0.1041], ["O", "4e", 0.0029, 0.1103, 0.8256], ["O", "4e", 0.0566, 0.6818, 0.1385], ["O", "4e", 0.1685, 0.1164, 0.1632], ["O", "4e", 0.2018, 0.579, 0.9692], ["O", "4e", 0.2944, 0.5678, 0.4953], ["O", "4e", 0.3882, 0.7362, 0.0823], ["O", "4e", 0.3931, 0.5831, 0.2325]], "relaxed_in": "r²SCAN+U (U = 2.5 eV on Fe)", "starting_structure": "a measured one from the Crystallography Open Database"}, "ground_state": {"method": "r²SCAN+U", "program": "dft", "energy_above_hull_meV_per_atom": 0, "magnetic_order": "ferromagnetic", "kind_of_order_is_decided_in_this_method": false}, "notes_on_the_results": {"notes": ["Electrons, whose edge lies at Γ: 280 mₑ along b, 300 at 12° from [101] and 570 at 10° from [10−1], with a harmonic mean of 340. Their density-of-states mass, that of one band with both spins which would hold as many carriers as all their valleys do, is 12.3 mₑ. At the edge's own wavevector, the next band of its spin lies 0.03 eV higher. Among the states within 0.1 eV of the edge, that vertical distance falls to zero. The other spin's edge lies about 0.09 eV higher.", "Holes, whose edge lies at Γ: 3600 mₑ normal to the ab plane, 3900 along b and 24000 along a, with a harmonic mean of 5200. Their density-of-states mass, that of one band with both spins which would hold as many carriers as all their valleys do, is 21.3 mₑ. At the edge's own wavevector, the next band of its spin lies 0.01 eV lower. Among the states within 0.1 eV of the edge, that vertical distance falls to zero. The other spin's edge lies about 1.48 eV lower.", "A check of the slopes at some points suggests that the interpolation makes the holes about 8% too heavy.", "The remaining notes are on the crystal's structure and ground state.", "The magnetic order is undecided, since the lowest states are too close to rank with confidence."], "on_the_method": {"known_error": "We have no test on magnets or on bands as narrow as its electrons' and holes', whose masses depend strongly on the functional and the U, and whose real carriers often hop as small polarons."}}, "run_times": {"this_property": ["r²SCAN+U single point with band energies, 6 runs (62 atoms, 63 k-points, spin-polarised): from 54 s (bands at 1 k-point) to 6.1 min (bands at 320 k-points) on 16 vCPUs (AMD EPYC), summing to 19 min.", "BoltzTraP2, band interpolation and Boltzmann transport (62 atoms, 8 bands, 171 irreducible k-points): 3 s on 4 vCPUs (Intel Xeon).", "Together these used 5.2 vCPU-hours."]}}